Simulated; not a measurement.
{"formula": "Sc4Co3Ga", "space_group": "P4/mmm", "property": "relaxed structure and formation energy", "method": {"name": "r²SCAN", "program": "dft", "known_error": "On magnetic metals in our tests, it missed measured formation enthalpies by 0.08 eV per atom and volumes by 2% on average. Its competing phases and elements may have used any of our builds. Put on one zero, their energies agreed within 0.13 meV per atom in nine of ten, but about one magnetic run in fifty ended in another state."}, "notes": ["A learned potential took the relaxation's first steps, and DFT finished it. No distortion of lower symmetry was looked for, except any that an order of spins or orbitals brings, so the crystal may be unstable against one.", "The hull is built from a list of measured and predicted phases of these elements, in the same method. Most of those were relaxed by a learned potential and then loosely by DFT, which in a few left the potential's cell as it was.", "In our tests the cohesive energies of 22 transition metals missed by 0.4 eV per atom on average, and a compound carries its elements' errors in proportion.", "The states at the Fermi level are averaged over about 0.1 eV.", "A label such as Sc1 counts that element's sites, in the structure's order.", "The formation energy is relative to hcp Sc (ferromagnetic in r²SCAN, unlike the real metal; the moments lower that metal by about 40 meV per Sc atom), ferromagnetic fcc Co (lower in r²SCAN than its usual form) and α-Ga.", "r²SCAN puts the magnetic metals Cr, Fe and Co too low in energy beside many of their compounds, so one that has been made can seem unstable, most of all where that element is among its competing phases. In our tests, the formation energies of CoSb, Co₂P, Zr₂Co, HfCo₂, FeGe, FeSi and Cr₃Si lay about 0.1 to 0.2 eV per atom above measured ones, but those of Pt's alloys with Cr or Fe (CrPt₃, FePt, FePt₃ and Fe₃Pt) lay about as far below.", "r²SCAN can give a metal moments that are too large, or that the real one lacks, and can choose the wrong order."], "caution": "Some of these results are doubtful; see the notes after them.", "values": {"formation_energy_eV_per_atom": -0.416, "energy_above_hull_meV_per_atom": 2, "cohesive_energy_eV_per_atom": 4.56, "band_gap_eV": 0.0, "states_at_fermi_level_per_eV_per_atom": 0.34, "unenhanced_sommerfeld_coefficient_mJ_per_K2_per_mol_of_atoms": 0.81, "density_g_per_cm3": 5.39, "volume_Å3_per_atom": 16.42, "magnetic_order": "antiferromagnetic", "kind_of_order_is_decided_in_this_method": true, "net_moment_μB_per_formula_unit": 0.0, "dimensions_of_bonding": 3, "is_polar": false, "nearest_neighbours_Å": {"Sc–Co": 2.68, "Sc–Ga": 2.89}, "neighbours": {"Sc1": "8 Co (4 at 2.74 and 4 at 2.78 Å) and 6 Sc (1 at 3.08, 1 at 3.10 and 4 at 3.19 Å)", "Sc2": "4 Co at 2.68 Å, 4 Ga at 2.89 Å and 6 Sc (1 at 3.08, 4 at 3.19 and 1 at 3.62 Å)", "Co1": "8 Sc at 2.74 Å and 6 Co (2 at 3.18 and 4 at 3.19 Å)", "Co2": "8 Sc (4 at 2.68 and 4 at 2.78 Å), 5 Co (1 at 3.18 and 4 at 3.19 Å) and 1 Ga at 3.26 Å", "Ga": "8 Sc at 2.89 Å, 4 Ga at 3.19 Å and 2 Co at 3.26 Å"}, "lowest_mixture_of_other_formulas": [{"formula": "Sc3Co2Ga", "space_group": "P4/mmm", "share_of_atoms": 0.75, "formation_energy_eV_per_atom": -0.459, "structure_is_from": "Alexandria"}, {"formula": "ScCo", "space_group": "Pm-3m", "share_of_atoms": 0.25, "formation_energy_eV_per_atom": -0.295, "structure_is_from": "the Materials Project"}], "energy_above_that_mixture_meV_per_atom": 2}, "structure": {"cell": {"a": 3.193, "c": 12.881}, "sites": [["Sc", "2g", 0, 0, 0.1204], ["Sc", "2g", 0, 0, 0.3596], ["Co", "1c", 0.5, 0.5, 0], ["Co", "2h", 0.5, 0.5, 0.2469], ["Ga", "1d", 0.5, 0.5, 0.5]], "relaxed_in": "r²SCAN", "before_relaxation": {"source": "a guess, made by putting other elements into another crystal's structure, and relaxing or resizing it with learned potentials", "space_group": "P4/mmm", "cell": {"a": 3.183, "c": 12.998}, "sites": [["Sc", "2g", 0, 0, 0.1197], ["Sc", "2g", 0, 0, 0.36], ["Co", "1c", 0.5, 0.5, 0], ["Co", "2h", 0.5, 0.5, 0.2458], ["Ga", "1d", 0.5, 0.5, 0.5]]}}, "notes_on_the_results": {"notes": ["Learned potentials relaxed some other structures of this formula and put them higher, and DFT didn't calculate them, so one may still be lower.", "The relaxed crystal is itself among the listed phases, one built by analogy with a form of Sc₄Co₃Ru."]}, "run_times": {"relaxation_and_ground_state": ["The learned potential PET-OMat, first guess at the structure, which DFT may not use (8 atoms): 9 s on 4 vCPUs (AMD EPYC).", "r²SCAN single point, 4 runs (spin-polarised): from 16 s (8 atoms, 72 k-points) to 3.1 min (16 atoms, 128 k-points, light settings) on 4 vCPUs (AMD EPYC), summing to 6.6 min.", "r²SCAN relaxation, 3 runs (spin-polarised): from 7 s (8 atoms, 256 k-points, 4 steps) to 15 s (16 atoms, 128 k-points, 4 steps) on 16 vCPUs (AMD EPYC), summing to 33 s.", "r²SCAN single point, 9 runs: from 7 s (8 atoms, 256 k-points, light settings) to 26 s (8 atoms, 676 k-points, spin-polarised) on 4 vCPUs (AMD EPYC), summing to 2.5 min.", "r²SCAN single point, 5 runs (16 atoms, spin-polarised): from 12 s (128 k-points, light settings) to 17 s (338 k-points) on 16 vCPUs (AMD EPYC), summing to 72 s.", "r²SCAN single point with band energies (16 atoms, 338 k-points, bands at 120 k-points, spin-polarised): 38 s on 16 vCPUs (AMD EPYC).", "Together these used 75 vCPU-minutes."]}}